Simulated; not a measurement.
{"film": "amorphous InGaZnO₄", "defect": "one H in an oxygen vacancy", "method": "Plane-wave PAW DFT in VASP 6.6.1, with the potentials In_d, Ga_d_GW, Zn, O and H, at 450 eV, in a periodic amorphous cell of about 72 metal atoms, made self-consistent at the one k-point (¼, ¼, ¼). Each run begins with a rough one in PBEsol, which in a charged cell gives a BRMIX warning, as it starts from neutral atoms. Every run is a single point at a structure that r²SCAN relaxed in our DFT code, in a cell that a learned potential had quenched. A defect's structure is a minimum from a search about one site. It needn't be the lowest there, nor its charge the stable one. The cell has one defect for about 100 O, and a uniform background cancels any charge. Its O are matched to the perfect film's by the least movement, which also names any vacant site, and a distance from the defect is from the nearest of that site and its H. r²SCAN and LAK are meta-GGAs, and HSE06 is a screened hybrid. A shift is a core electron's binding energy, as XPS sees it, less its element's mean in the perfect cell. An initial-state shift has no hole, and is that of the depth of r²SCAN's 1s level, for the metals too. A shift with the hole comes from the cost in total energy of taking an electron from one atom's O 1s, In 3d, Ga 2p or Zn 2p shell and out of the cell, while the valence electrons relax, without spin, and the atoms and the other core electrons are held. That cost less the 1s level's depth is set against its mean over eight O, or two atoms of that metal, drawn at random from the perfect cell, and the difference is added to the initial-state shift. A defect's cell is aligned with the perfect one on the levels of the half of the atoms that lie furthest from the defect. The atoms described are any hydroxyl's O, the nearest metal to any H on metal and, where electrons are trapped, the nearby metal or pair of metals whose spheres gain most s electrons in r²SCAN. Beside an H, those must also match the metals that hold the electrons in our DFT code. If that leaves no O or no metal, the most changed one is added, which is that within 4 Å whose 1s level the defect moves most, up or down. In, Ga and Zn count as bonded to O within 2.65, 2.35 and 2.5 Å, and to H within 2.45, 2.2 and 2.25, and H to O within 1.3.", "film's_making": "The film is modelled by 8 cubic, periodic and stoichiometric cells of 168 atoms, with no surface and no hydrogen of their own. A learned potential cooled each from a melt, at 10 K/ps from 1,900 to 700 K, at no pressure. r²SCAN relaxed the cells to zero pressure, though a cube keeps a shear stress of about 1 GPa, and aged them: it put a vacancy (neutral, and +2) or a proton at each O, or a hydride beside each metal atom, relaxed, undid that and relaxed again, and kept any form that was over 0.04 eV lower with no O–O or metal–metal bond. A wider search can still find lower ones. A sputtered or ALD film isn't made so, and its structure may differ.", "known_errors": "An initial-state shift can have the wrong sign beside a defect: in our first 450 or so defects, r²SCAN's hole added 0.4 to 1.0 eV at a hydroxyl, and took 0.3 to 1.0 eV from a metal with trapped electrons, 0.2 ± 0.1 from a hydride's metal and 0.1 ± 0.2 from an O beside a vacancy. Beside a charged defect that was alone, with no free carriers, the shifts would be roughly 0.2 eV higher for each positive charge and lower for each negative one, which can be 100% of them, and that isn't added. The few drawn atoms leave the zero of the shifts with a hole unsure by about 0.04 eV, or 8% of a shift of 0.5 eV. In five defects' cells, a cutoff of 600 eV or four k-points moved r²SCAN's shifts by at most 0.01 eV, or 2% of their mean size. Between gases, such shifts were within about 5% of those of PySCF with all electrons, though each metal had only two or three gases. No larger cell was tried, and no second code has repeated a film.", "lab_check": "Against hydroxyls' measured O 1s shifts in eight crystalline hydroxides and oxyhydroxides, r²SCAN's were 14% (0.16 eV) off on average, mostly too small, which passes our bar of 25%. LAK's and HSE06's were 12% off. In amorphous InGaZnO₄, ZnGa₂O₄ and ZnAl₂O₄, seven separations of O 1s from a metal's line, less the same in that metal's own oxide, were 92% (0.23 eV) off in r²SCAN, which misses that bar, though the sources themselves scatter by 0.1 to 0.3 eV. The shifts of metal–metal bonds in GaSe and InSe had the right sign and were 33% too small, but are too few for a test. No shift at a vacancy or a hydride was checked.", "series": "XPS shifts: single H atoms in oxygen vacancies in amorphous InGaZnO₄", "cell": {"name": "cell 4, site 102", "atoms_with_no_defect": "In24 Ga24 Zn24 O96", "side_Å": 12.96, "film's_density_g/cm³": 5.84}, "charge": "+1", "hydrogen_is": "H on metal", "metals_about_the_vacant_site_in_the_perfect_film": "Ga2Zn2", "atoms_within_4_Å_of_the_defect_or_described_below,_by_their_numbers_in_this_cell,_xyz_in_Å": "the vacant site: -0.19 0.31 1.01; H 167: 0.00 0.00 0.00; Ga 24: 0.63 -1.19 0.89; O 124: -0.53 1.59 2.06; Zn 52: -0.11 1.81 0.19; Ga 30: 0.85 0.80 2.95; O 123: 1.91 -0.44 2.02; O 99: -0.46 -1.85 2.22; Zn 69: 0.19 -1.82 -1.81; Zn 49: -2.33 0.97 2.32; O 103: 0.03 0.01 -2.61; O 76: 1.58 -2.21 -0.33; O 72: -1.16 2.32 -1.34; O 89: -1.38 -2.46 -0.98; Ga 46: -1.74 1.04 -2.50; O 81: 1.48 2.89 -0.20; O 126: -3.44 1.46 0.88; O 155: -3.05 -0.04 -1.90; O 134: 2.05 2.12 3.25; Zn 68: -2.35 -2.26 2.49; O 115: -3.44 -0.70 2.39; O 85: 0.67 -0.10 4.59; Ga 43: 1.51 1.02 -3.25; O 127: -2.06 0.78 4.35", "atoms": [{"line": "O 1s of atom 115", "is": "the most changed O within 4 Å", "neighbours_(and_how_many_O_each_metal_has)": "Zn at 1.90 Å (4 O), Zn at 2.01 Å (4 O), In at 2.09 Å (5 O), In at 2.12 Å (6 O)", "from_the_defect_Å": 3.67, "in_the_perfect_film": "Zn at 1.92 Å (4 O), Zn at 2.02 Å (4 O), In at 2.14 Å (5 O), In at 2.17 Å (6 O)", "moved_from_there_Å": 0.25, "initial-state_shift_in_r²SCAN_eV": -0.25, "of_which_the_change_from_the_perfect_film_eV": -0.31, "shift_with_the_hole_eV": {"r²SCAN": -0.22, "LAK": -0.29, "HSE06": -0.26}}, {"line": "Ga 2p of atom 24", "is": "the nearest metal to an H on metal", "neighbours": "O at 1.85, 1.85 and 1.86 Å; H at 1.61 Å; nearest metal Zn at 2.81 Å", "from_the_defect_Å": 1.61, "in_the_perfect_film": "O at 1.83, 1.84, 1.84 and 1.88 Å; nearest metal Ga at 2.77 Å", "moved_from_there_Å": 0.26, "initial-state_shift_in_r²SCAN_eV": 0.24, "of_which_the_change_from_the_perfect_film_eV": 0.09, "shift_with_the_hole_eV": {"r²SCAN": 0.07, "LAK": 0.04, "HSE06": 0.08}}], "other_atoms_within_4_Å": {"columns": "the atom (and its neighbours), its distance from the defect in Å, its initial-state shift in r²SCAN, and the change in that from the perfect film, in eV", "rows": ["O 124 (GaZn2, was Ga2Zn) 1.70 0.21 -0.03", "Zn 52 (3 O and 1 H, was 4 O) 1.72 0.40 0.36", "Ga 30 (4 O, was 5 O) 2.26 -0.04 -0.17", "O 123 (Ga2Zn) 2.45 0.14 0.23", "O 99 (GaZn2) 2.49 0.12 -0.26", "Zn 69 (4 O) 2.57 0.06 -0.07", "Zn 49 (4 O) 2.60 -0.21 -0.14", "O 103 (Ga2Zn2, was GaZn2) 2.61 0.50 0.13", "O 76 (InGaZn2) 2.74 0.38 -0.20", "O 72 (InGaZn2) 2.92 0.10 -0.03", "O 89 (InZn2) 2.99 -0.68 -0.11", "Ga 46 (5 O, was 4 O) 3.22 -0.07 -0.13", "O 81 (GaZn2) 3.26 0.08 -0.06", "O 126 (In2Zn) 3.45 -0.87 -0.09", "O 155 (In2Ga) 3.59 -0.31 0.02", "O 134 (InGaZn) 3.65 0.00 -0.09", "Zn 68 (4 O) 3.66 -0.19 -0.20", "O 85 (Ga2Zn) 3.70 0.42 0.06", "Ga 43 (4 O) 3.72 0.44 0.16", "O 127 (InGa2Zn) 3.86 0.48 0.25"]}, "initial-state_shifts_in_r²SCAN_of_the_cell's_95_O": {"mean_change_from_the_perfect_film_of_the_14_within_4_Å_eV": -0.04, "greatest_eV": {"here": 1.07, "at_the_same_sites_in_the_perfect_film": 1.13}, "number_over_+0.8_eV": {"here": 2, "at_the_same_sites_in_the_perfect_film": 1}}, "rough_addition_to_the_shifts_beside_the_defect_if_it_were_alone,_with_no_background_or_free_carriers,_as_a_point_charge_in_the_film's_calculated_static_permittivity_eV": 0.2, "mean_seconds_for_one_hole_on_16_vCPUs,_with_the_last_two_starting_from_r²SCAN's_orbitals": {"the start in PBEsol": 236, "r²SCAN": 353, "LAK": 452, "HSE06": 2696}, "run_times": ["r²SCAN ground state, with core levels and field gradients, in VASP, 2 runs (168 atoms): 476 to 1,881 s each on 16 vCPUs (Intel Xeon).", "single points with a core hole in r²SCAN, then LAK, then HSE06, in VASP, 2 runs (168 atoms): 3,739 to 3,740 s each on 16 vCPUs (AMD EPYC).", "LAK ground state, with core levels and field gradients, in VASP (168 atoms): 820 s on 16 vCPUs (Intel Xeon).", "HSE06 ground state, with core levels and field gradients, in VASP (168 atoms): 4,876 s on 16 vCPUs (AMD EPYC)."]}